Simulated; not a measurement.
{"formula": "Sc2ZrZn", "space_group": "Imm2", "property": "Bader charges", "method": {"name": "r²SCAN, with Bader's analysis of the density", "program": "our DFT code", "known_error": "In our tests on over 100 crystals, our DFT code's and VASP's mean charges of an element differed by 0.01 e in the median, and by about 0.3 e at most, in perchlorates, where our DFT code's match a calculation with all the electrons."}, "notes": ["Sites are numbered by element in the order of the structure's list, and are given only where an element's atoms differ by 0.05 e or more.", "A Bader charge is not an oxidation state: in a salt it's usually smaller, and in an alloy it also counts how the atoms share the space.", "Our own script averages the atoms' charges, and gives any maximum of the density on a bond between two like atoms of a non-metal or metalloid to those atoms.", "Electrons between the atoms, as in an electride, count as an atom's unless the density has a maximum there."], "values": {"mean_charges_e": {"Sc": 1.18, "Zr": -0.59, "Zn": -1.76}, "charges_of_unlike_sites_e": {"Sc1": 1.04, "Sc2": 1.31}, "mean_basin_volumes_Å3": {"Sc": 14.3, "Zr": 29.4, "Zn": 27.1}}, "structure": {"cell": {"a": 3.401, "b": 4.803, "c": 10.412}, "sites": [["Sc", "2a", 0, 0, 0], ["Sc", "2b", 0, 0.5, 0.2129], ["Zr", "2a", 0, 0, 0.43], ["Zn", "2b", 0, 0.5, 0.7118]], "relaxed_in": "r²SCAN", "starting_structure": "a calculated one from the Alexandria database"}, "ground_state": {"method": "r²SCAN", "program": "our DFT code", "energy_above_hull_meV_per_atom": 76, "magnetic_order": "none"}, "run_times": {"this_property": ["Our DFT code, r²SCAN single point with Bader charges (4 atoms, 2,560 k-points): 44 s on 4 vCPUs (Intel Xeon)."]}}